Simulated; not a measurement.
{"formula": "CaAgF5", "space_group": "P-1", "property": "phonon spectrum", "method": {"name": "harmonic phonons by finite displacements in r²SCAN", "program": "Our DFT code for the forces and phonopy 4.13 for the interpolation, with our own scripts for the force constants and sums", "known_error": "In our tests of r²SCAN, 11 of 136 crystals with a measured structure had an imaginary mode, and in 7 crystals whose lowest mode was at 20i to 73i cm⁻¹, VASP's lay within 9 cm⁻¹ of it."}, "notes": ["The force constants are from frozen waves at 8 distinct wavevectors, on a superlattice that is at least 11 Å across.", "The LO–TO splitting is from Born charges and ε∞ found by perturbation theory in our DFT code with PBEsol+U, on the crystal as relaxed in PBEsol+U, with a U of 5 eV on Ag, so the longitudinal modes and the highest frequency are less sure than the rest.", "The optical frequencies at Γ are without the shift of the longitudinal modes.", "The zone's boundary is listed only where a wave doubles the cell.", "The dispersion's lines are in the reciprocal axes of the conventional cell, and run from Γ up to the wave that doubles the primitive cell. A point with * is interpolated, which is least sure for the lowest branches, and can make a real mode imaginary. At ζ = 0 the longitudinal modes have their shift for that direction.", "A negative frequency is an imaginary one.", "Wavevectors q are in the reciprocal axes of the conventional cell.", "The remaining notes are on the crystal's structure and ground state.", "r²SCAN can choose the wrong magnetic order, or give one to a crystal that really has none."], "caution": "Some of these results are doubtful; see the notes after them.", "structure": {"cell": {"a": 5.639, "b": 5.812, "c": 7.967, "alpha": 107.95, "beta": 95.84, "gamma": 110.07}, "sites": [["Ag", "1a", 0, 0, 0], ["Ag", "1g", 0, 0.5, 0.5], ["Ca", "2i", 0.4634, 0.228, 0.7636], ["F", "2i", 0.1171, 0.8868, 0.7627], ["F", "2i", 0.2172, 0.3749, 0.6156], ["F", "2i", 0.2545, 0.8933, 0.1275], ["F", "2i", 0.3062, 0.3511, 0.038], ["F", "2i", 0.3083, 0.761, 0.4704]], "relaxed_in": "r²SCAN", "starting_structure": "a calculated one from the Materials Project"}, "values": {"has_imaginary_modes": true, "most_imaginary_frequency_cm-1": -38, "most_imaginary_at": "q = (1/2, 0, 0)", "highest_frequency_cm-1": 629, "optical_frequencies_at_gamma_cm-1": [-19, 26, 51, 66, 89, 104, 111, 126, 131, 136, 156, 156, 162, 171, 178, 188, 197, 205, 206, 218, 221, 222, 237, 241, 249, 272, 281, 316, 319, 396, 422, 428, 449, 471, 502, 516, 519, 540, 599], "highest_longitudinal_frequency_at_gamma_cm-1": 629, "frequencies_at_zone_boundary_cm-1": {"q = (1/2, 0, 0)": [-38, 50, 56, 57, 73, 80, 82, 89, 95, 97, 125, 132, 139, 145, 148, 150, 174, 177, 182, 192, 192, 210, 215, 225, 229, 237, 253, 256, 266, 281, 329, 336, 376, 412, 444, 463, 482, 512, 522, 536, 547, 610], "q = (0, 1/2, 1/2)": [-33, 37, 55, 59, 68, 71, 83, 93, 96, 112, 115, 136, 140, 142, 143, 151, 177, 180, 187, 193, 196, 213, 214, 223, 228, 237, 252, 259, 265, 274, 329, 330, 374, 413, 441, 466, 481, 510, 514, 539, 546, 611], "q = (1/2, 0, 1/2)": [-18, 62, 62, 71, 71, 74, 81, 86, 88, 96, 104, 127, 142, 150, 154, 169, 171, 175, 180, 196, 200, 211, 215, 219, 224, 234, 253, 253, 262, 285, 326, 335, 376, 404, 438, 466, 487, 515, 530, 538, 545, 604], "q = (1/2, 1/2, 1/2)": [23, 38, 42, 57, 69, 77, 77, 82, 102, 112, 122, 131, 141, 148, 151, 156, 166, 172, 173, 196, 202, 204, 211, 221, 225, 232, 245, 250, 285, 307, 317, 320, 410, 423, 436, 465, 472, 503, 517, 520, 550, 603], "q = (0, 0, 1/2)": [27, 33, 36, 49, 51, 65, 74, 77, 81, 95, 102, 139, 151, 155, 156, 165, 178, 188, 189, 193, 202, 212, 217, 218, 227, 234, 244, 263, 278, 290, 314, 322, 401, 423, 425, 449, 480, 508, 520, 533, 539, 606], "q = (0, 1/2, 0)": [33, 45, 65, 67, 69, 71, 83, 86, 91, 96, 104, 134, 142, 143, 149, 169, 170, 177, 185, 202, 202, 214, 218, 219, 224, 227, 250, 259, 266, 274, 327, 330, 367, 411, 439, 472, 481, 511, 516, 544, 546, 605], "q = (1/2, 1/2, 0)": [39, 45, 51, 58, 66, 72, 92, 94, 97, 99, 110, 135, 148, 149, 150, 159, 159, 174, 182, 192, 199, 203, 212, 212, 219, 227, 266, 272, 276, 295, 312, 324, 412, 422, 427, 461, 477, 509, 514, 522, 547, 607]}, "dispersion_cm-1": {"(ζ, 0, 0)": {"ζ = 0": [-19, 0, 0, 0, 26, 51, 66, 89, 104, 111, 126, 131, 142, 156, 157, 162, 171, 178, 189, 205, 206, 207, 218, 221, 222, 237, 241, 249, 275, 287, 316, 342, 396, 428, 432, 449, 476, 502, 519, 540, 552, 606], "ζ = 1/4*": [-24, 32, 38, 61, 65, 72, 80, 85, 91, 100, 107, 131, 144, 145, 158, 167, 171, 174, 187, 194, 197, 213, 214, 219, 228, 233, 250, 258, 272, 281, 323, 339, 384, 419, 438, 460, 478, 508, 522, 533, 553, 607], "ζ = 1/2": [-38, 50, 56, 57, 73, 80, 82, 89, 95, 97, 125, 132, 139, 145, 148, 150, 174, 177, 182, 192, 192, 210, 215, 225, 229, 237, 253, 256, 266, 281, 329, 336, 376, 412, 444, 463, 482, 512, 522, 536, 547, 610]}, "(0, ζ, 0)": {"ζ = 0": [-19, 0, 0, 0, 26, 51, 68, 89, 104, 119, 127, 131, 140, 156, 162, 162, 171, 178, 188, 197, 205, 207, 220, 221, 222, 237, 241, 255, 273, 285, 316, 334, 396, 428, 449, 452, 471, 512, 519, 525, 540, 604], "ζ = 1/24*": [-19, 7, 7, 12, 27, 51, 69, 89, 103, 119, 126, 131, 140, 156, 162, 163, 171, 178, 188, 197, 204, 209, 220, 221, 222, 236, 241, 256, 273, 284, 316, 333, 395, 428, 448, 453, 471, 512, 518, 525, 540, 604], "ζ = 1/4*": [13, 40, 42, 44, 57, 66, 76, 83, 94, 108, 114, 133, 146, 150, 153, 165, 172, 179, 191, 193, 201, 208, 217, 220, 226, 228, 251, 262, 266, 278, 322, 330, 382, 420, 443, 465, 476, 512, 516, 535, 544, 604], "ζ = 1/2": [33, 45, 65, 67, 69, 71, 83, 86, 91, 96, 104, 134, 142, 143, 149, 169, 170, 177, 185, 202, 202, 214, 218, 219, 224, 227, 250, 259, 266, 274, 327, 330, 367, 411, 439, 472, 481, 511, 516, 544, 546, 605]}, "(0, 0, ζ)": {"ζ = 0": [-19, 0, 0, 0, 26, 51, 69, 89, 104, 122, 131, 132, 137, 156, 156, 162, 171, 178, 189, 197, 205, 209, 220, 221, 222, 237, 241, 266, 281, 298, 316, 319, 396, 425, 428, 449, 478, 508, 519, 534, 540, 604], "ζ = 1/4*": [13, 22, 27, 38, 47, 49, 64, 81, 96, 107, 114, 137, 148, 154, 162, 163, 176, 177, 189, 195, 205, 210, 217, 221, 227, 235, 241, 264, 280, 295, 315, 321, 398, 424, 427, 449, 479, 508, 519, 533, 540, 605], "ζ = 1/2": [27, 33, 36, 49, 51, 65, 74, 77, 81, 95, 102, 139, 151, 155, 156, 165, 178, 188, 189, 193, 202, 212, 217, 218, 227, 234, 244, 263, 278, 290, 314, 322, 401, 423, 425, 449, 480, 508, 520, 533, 539, 606]}}, "density_of_states": {"bin_width_cm-1": 40, "percent_of_modes": [3, 12, 10, 10, 12, 13, 7, 3, 4, 2, 5, 4, 6, 6, 0, 2], "percent_imaginary": 1.0}, "mean_frequency_cm-1": null, "zero_point_energy_meV_per_atom": null, "vibrational_entropy_J_per_K_mol_atoms": null, "isochoric_heat_capacity_J_per_K_mol_atoms": null}, "ground_state": {"method": "r²SCAN", "program": "our DFT code", "energy_above_hull_meV_per_atom": 77, "magnetic_order": "antiferromagnetic", "kind_of_order_is_decided_in_this_method": false}, "notes_on_the_results": {"notes": ["There are imaginary modes at 4 of the 8 wavevectors that were calculated. The lowest calculated mode is 38i cm⁻¹ at q = (1/2, 0, 0). It has 100% of its kinetic energy on F. F moves furthest. So the crystal would distort at 0 K, unless zero-point motion prevents it. Heat can make such a structure stable, which harmonic phonons can't show.", "The sums over the modes don't count as values, since they need every mode to be real. With every imaginary mode, which is 1.0% of all, taken as a real one of the same size, the sums over the zone give a mean frequency of 242 cm⁻¹, a zero-point energy of 45.0 meV per atom, and at 298 K an entropy of 29.5 and a heat capacity of 21.6 J/(K·mol of atoms). The lowest gap in the spectrum runs from 345 to 367 cm⁻¹.", "The forces are those of its calculated antiferromagnetic order at 0 K.", "The remaining notes are on the crystal's structure and ground state.", "Started from a learned potential's guess instead, DFT relaxes the crystal into another form, with space group P-1 and 13.68 Å³ per atom, which is 22 meV per atom lower, and which the energy above the hull doesn't count.", "Another structure of this formula, one from the Materials Project in space group P-1 too but 13% smaller in volume, lies 13 meV per atom below the crystal.", "Without a U, the gap in r²SCAN of a compound with moments on an open d shell can be several times too narrow."]}, "run_times": {"this_property": ["Our DFT code, r²SCAN single point, 207 runs (spin-polarised): from 50 s (28 atoms, 160 k-points) to 5.4 min (56 atoms, 80 k-points) on 16 vCPUs (AMD EPYC), summing to 11 h.", "Our DFT code, PBEsol+U single point, 3 runs (28 atoms, spin-polarised): from 11 s (24 k-points) to 30 s (96 k-points) on 16 vCPUs (AMD EPYC), summing to 54 s.", "Our DFT code, PBEsol+U search for the lowest filling of the orbitals (28 atoms, 8 k-points, spin-polarised, light settings): 21 s on 4 vCPUs (AMD EPYC).", "Our DFT code, PBEsol+U relaxation, 2 runs (28 atoms, 60 k-points, spin-polarised): 18 s (2 steps) and 1.9 min (22 steps) on 16 vCPUs (AMD EPYC).", "Our DFT code, PBEsol+U single point with band energies, 3 runs (28 atoms, 96 k-points, spin-polarised): from 21 s (bands at 15 k-points) to 89 s (bands at 200 k-points) on 16 vCPUs (AMD EPYC), summing to 2.6 min.", "Our DFT code, PBEsol+U DFPT permittivity and Born charges with their ground state (28 atoms, 96 k-points, further k-points of its own for the field's response, spin-polarised): 4.7 min on 16 vCPUs (AMD EPYC).", "phonopy, phonon spectrum and thermal properties from given force constants (14 atoms): 5 s on 4 vCPUs (AMD EPYC).", "phonopy, phonon density of states from given force constants (14 atoms): 3 s on 4 vCPUs (AMD EPYC).", "phonopy, phonon dispersion from given force constants (14 atoms): 3 s on 4 vCPUs (AMD EPYC).", "Together these used 178 vCPU-hours."]}}